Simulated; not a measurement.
{"property": "core-level binding energies and their shifts (XPS)", "surface": "bare TiN(100)", "species": "What this step leaves on the surface.", "step": "Dissociative adsorption, on bare TiN(100): WCl₅ dissociates at its bond to Cl", "equation": "WCl₅ → WCl₄* + Cl*", "notation": "A star marks what is bound to the surface.", "molecules": ["WCl₅, tungsten pentachloride"], "structure_from": "r²SCAN+rVV10 in our DFT code relaxed it, after a search with a learned potential. In that functional the step's energy is -5.90 eV, where a negative one is downhill. That doesn't show that the step occurs, and the product may have lower forms.", "series": ["Core levels after a step on several surfaces: WCl₅ dissociates at its bond to Cl, changing the surface", "Core levels after a step on bare TiN(100): MCl₅ dissociates at its bond to Cl, changing the central atom M"], "slab": "The slab was cut from the bulk crystal, with 4 atomic layers. The lowest 2 are held at the bulk's places. Here its cell has 52 Ti, 52 N, W and 5 Cl in all, on 1.16 nm², which makes 0.86 of the added species per nm².", "definition": "A binding energy is the energy that takes one electron out of that atom's core shell, with the other electrons relaxed and the nuclei held, as in the main line of an X-ray photoelectron spectrum (XPS). It counts from the Fermi level. For a shift from a gas, the clean face's work function is added. A shift is this line less the other, so that a positive one is a higher binding energy. Its initial-state part is the change in the depth of the shell's Kohn–Sham level without a hole, and its final-state part is the rest, which is negative where the hole is better screened. Satellites, multiplets and vibrations are left out.", "method": "Plane-wave PAW DFT in VASP 6.6.1, in r²SCAN, RPBE and PBEsol, all on that one structure, with a cutoff of 450 eV, real-space projectors, Gaussian smearing of 0.15 eV, a Γ-centred 3×3 mesh, and the Coulomb kernel cut off across the vacuum. The PAW files are Ti_sv, N_GW, W_sv_GW and Cl_GW. Each energy is the difference of two self-consistent total energies, with and without the hole (ΔSCF). The hole is spherical and has no spin, and the rest of the core is frozen. The runs are spin-polarised, with a free moment. The electron goes to the Fermi level. Our own classical correction, for a charge and its mirror image with the calculated dipole, takes out the repulsion of the hole's periodic images. Where a run lost the species' moment, it was started again with a moment held at first and then freed, and the lower state is used, unless that start failed or strongly magnetised the slab. Charges are Bader's, from critic2, and count the hole's own. They're only a rough guide to a shift, since a hole makes its atom's basin swell, and the border between two atoms of one element moves easily. So a species' gain of Bader electrons overstates what the hole draws from the slab, most of all where its atom is bonded to the surface. A bond here is a distance within about 0.4 Å of the sum of two covalent radii.", "scale": "The calculation gives only differences, so each functional is made to match one measured line of each element, which no shift depends on: W 4f7/2 at 31.4 eV from the Fermi level in tungsten (as given by the X-Ray Data Booklet); Cl 2p3/2 at 207.39 eV in HCl gas (as given by Beach, 1985); Ti 2p3/2 at 453.8 eV from the Fermi level in titanium (as given by the X-Ray Data Booklet); N 1s at 405.52 eV in NH3 gas (as given by Jana and Herbert, 2023).", "known_errors": "Our lab check was on faces of metals, clean and with atoms or small molecules. r²SCAN missed 19 measured shifts of the substrate's own top atoms by 0.07 eV on average, or 20% of their mean size (RPBE by 0.06 eV and PBEsol by 0.06 eV), and by 0.1 at most, and had the right sign in 15 of the 15 of 0.2 eV or more. It missed 34 binding energies by 0.20 eV on average, or 0.05% (RPBE by 0.26 eV and PBEsol by 0.27 eV), and by 0.7 at most. In a change of those from one species or surface to another it missed by 0.29 eV, or 23% of the changes' mean size. That met our own marks. It had no case like this one, with such a species on this sort of substrate, so these values' errors may be larger. A transition metal's own line in a compound is less sure: r²SCAN missed 6 measured shifts of Ti, Cr, Fe and Co between gases by 0.45 eV on average, or 18% (HSE06 by 0.30 eV). The scale of W and Ti is set in a metallic crystal, and carries over to other materials less well. On such scales r²SCAN's binding energies of gases were off from measurements by -0.1 to +0.1 eV for Sn, -1.2 to -0.3 eV for Ti, -1.1 to -0.3 eV for Cr, +0.3 to +0.4 eV for Fe and +0.2 to +0.9 eV for Co (at most 0.3%), and no other element was tested. A distance between such a line and another element's has that error too, and shifts between like compounds should be surer. On the molecules by which we chose the PAW files, r²SCAN's shifts differed on average from those of all-electron PySCF, whose whole core relaxes, by 0.07 eV for W (1%; 4 molecules; 0.03 eV in the final-state part alone), 0.09 eV for Cl (3%; 7 molecules; 0.03 eV in the final-state part alone), 0.09 eV for Ti (3%; 3 molecules; 0.10 eV in the final-state part alone) and 0.04 eV for N (1%; 8 molecules; 0.02 eV in the final-state part alone). In tests on Al, Cu or Ru, a line moved by 0.02 eV on average and 0.07 at most with the holes twice as far apart, at the same coverage (6 holes, in PBEsol); by 0.01 eV on average and 0.02 at most with a finer k-mesh (6 holes, in PBEsol); by 0.04 eV on average and 0.14 at most with a cutoff of 600 eV and exact projectors (6 holes, in r²SCAN). At the top of a tall species the holes' distance moved one by 0.11 eV. No thicker slab of a metal was tested. No shift of a surface species from a free molecule was checked against measurements, and such a one also has the error of the face's vacuum level. The lines are for this coverage, and include the field of the species in the other cells. In three PBEsol tests outside metals, a quarter of the coverage moved a line by 0.14 to 0.37 eV, or 14 to 27% of the species' change to the vacuum level. A line also depends on its structure: bonds 0.02 Å shorter moved one molecule's Hf 4f by 0.22 eV.", "substrate": {"about": "Its own lines are of a hole in a supercell of 128 atoms of the bulk crystal, at the slab's calculated lattice. The scales' crystals have lattices of their own, so even a pure metal's line can differ a little from the one that sets its scale.", "binding_energy_eV": {"Ti 2p3/2": {"r²SCAN": 454.73, "RPBE": 454.75, "PBEsol": 454.76}, "N 1s": {"r²SCAN": 397.22, "RPBE": 397.22, "PBEsol": 397.43}}, "clean_face's_work_function_eV": {"r²SCAN": 2.71, "RPBE": 2.63, "PBEsol": 2.91}, "work_function_with_the_species_in_r²SCAN_eV": 4.36}, "lines": [{"line": "W 4f7/2", "atom": "W1", "which_is": "W in Cl4W, bonded to 4 Cl, and to N of the surface", "atoms_like_it_with_itself": 1, "bond_lengths_ang": {"Cl": [2.39, 2.39, 2.39, 2.42], "surface N": [1.98]}, "height_over_the_clean_face's_outermost_heavy_atom_ang": 2.0, "doubt": "The atom has a moment, so its measured line is split by the hole's spin, and this is only about the mean of those parts.", "binding_energy_eV": {"r²SCAN": 31.93, "RPBE": 31.9, "PBEsol": 31.91}, "shifts": [{"from": "free WF6's W bonded to 6 F", "eV": {"r²SCAN": -11.23, "RPBE": -10.65, "PBEsol": -10.36}, "initial-state_part_in_r²SCAN_eV": -6.65, "final-state_part_in_r²SCAN_eV": -4.58}], "in_r²SCAN": {"bader_charge_without_and_with_the_hole_e": [1.52, 1.1], "species'_gain_of_bader_electrons_with_the_hole": 1.26, "moment_without_and_with_the_hole_muB": [0.8, 0.0], "correction_for_the_hole's_images_already_included_eV": 0.0}}, {"line": "Cl 2p3/2", "atom": "Cl2", "which_is": "Cl, bonded to Ti of the surface", "atoms_like_it_with_itself": 1, "bond_lengths_ang": {"surface Ti": [2.32]}, "height_over_the_clean_face's_outermost_heavy_atom_ang": 2.4, "binding_energy_eV": {"r²SCAN": 197.89, "RPBE": 197.87, "PBEsol": 197.86}, "shifts": [{"from": "free HCl's Cl bonded to H", "eV": {"r²SCAN": -6.79, "RPBE": -6.89, "PBEsol": -6.63}, "initial-state_part_in_r²SCAN_eV": -3.07, "final-state_part_in_r²SCAN_eV": -3.72}], "in_r²SCAN": {"bader_charge_without_and_with_the_hole_e": [-0.66, 0.0], "species'_gain_of_bader_electrons_with_the_hole": 0.51, "correction_for_the_hole's_images_already_included_eV": -0.03}}, {"line": "Cl 2p3/2", "atom": "Cl3", "which_is": "Cl in Cl4W, bonded to W, and to Ti of the surface", "atoms_like_it_with_itself": 4, "bond_lengths_ang": {"W": [2.42], "surface Ti": [2.48]}, "height_over_the_clean_face's_outermost_heavy_atom_ang": 2.5, "binding_energy_eV": {"r²SCAN": 199.21, "RPBE": 199.16, "PBEsol": 199.16}, "shifts": [{"from": "free HCl's Cl bonded to H", "eV": {"r²SCAN": -5.47, "RPBE": -5.61, "PBEsol": -5.33}, "initial-state_part_in_r²SCAN_eV": -1.54, "final-state_part_in_r²SCAN_eV": -3.93}], "in_r²SCAN": {"bader_charge_without_and_with_the_hole_e": [-0.63, -0.05], "species'_gain_of_bader_electrons_with_the_hole": 0.75, "range_of_the_like_atoms'_initial-state_shifts_from_this_one_eV": [-0.06, 0.13], "correction_for_the_hole's_images_already_included_eV": -0.01}}, {"line": "Ti 2p3/2", "atom": "Ti4", "which_is": "surface Ti bonded to 5 N, and to Cl of the species", "atoms_like_it_with_itself": 5, "bond_lengths_ang": {"N": [2.05, 2.12, 2.13, 2.14, 2.19], "species Cl": [2.48]}, "height_over_the_clean_face's_outermost_heavy_atom_ang": 0.0, "binding_energy_eV": {"r²SCAN": null, "RPBE": null, "PBEsol": null}, "in_r²SCAN": {"range_of_the_like_atoms'_initial-state_shifts_from_this_one_eV": [-0.12, 0.32]}}, {"line": "N 1s", "atom": "N5", "which_is": "surface N bonded to 5 Ti, and to W of the species", "atoms_like_it_with_itself": 1, "bond_lengths_ang": {"Ti": [1.99, 2.18, 2.18, 2.19, 2.19], "species W": [1.98]}, "height_over_the_clean_face's_outermost_heavy_atom_ang": 0.0, "binding_energy_eV": {"r²SCAN": 398.0, "RPBE": 398.01, "PBEsol": 398.22}, "shifts": [{"from": "the substrate's own line", "eV": {"r²SCAN": 0.78, "RPBE": 0.79, "PBEsol": 0.79}, "initial-state_part_in_r²SCAN_eV": 0.78, "final-state_part_in_r²SCAN_eV": 0.0}], "in_r²SCAN": {"bader_charge_without_and_with_the_hole_e": [-1.73, -1.47], "correction_for_the_hole's_images_already_included_eV": 0.0}}], "agreement_of_the_functionals": {"shifts_whose_sign_they_agree_on": 4, "shifts_whose_sign_they_disagree_on": 0, "their_mean_span": "0.36 eV, or 6% of the shifts' mean size"}, "clean_face's_top_atoms'_binding_energies_in_r²SCAN_eV": ["N bonded to 5 Ti, 0.0 Å deep: 396.83", "Ti bonded to 5 N, 0.2 Å deep: 454.80", "N bonded to 6 Ti, 2.2 Å deep: 397.44", "Ti bonded to 6 N, 2.2 Å deep: 454.55"], "structure": {"about": "In Å, with z along the outward normal. The atoms with lines are numbered, and the rest of the species and the slab's nearest atoms follow.", "cell_ang": [[10.77, 0.0, 0.0], [0.0, 10.77, 0.0], [0.0, 0.0, 19.0]], "atoms": ["W1 0.00 0.00 0.00", "Cl2 3.31 -3.99 0.42", "Cl3 2.33 0.40 0.51", "Ti4 0.57 -2.22 -1.97", "N5 0.15 -0.07 -1.97", "Cl -2.28 -0.43 0.54", "Cl 0.42 -2.30 0.51", "Cl -0.39 2.29 0.54", "Ti 0.14 -0.06 -3.96", "N 0.97 -4.24 -2.02", "N 0.55 -2.13 -4.09", "N 2.64 -1.74 -2.02", "N -1.54 -2.57 -2.03", "Ti -1.99 -0.48 -1.93", "Ti -0.29 2.07 -1.94", "Ti 2.29 0.37 -1.98", "Ti 3.08 -3.81 -1.88", "Ti 0.99 -4.19 -4.13", "Ti -1.12 -4.64 -2.13", "N 2.21 0.34 -4.09", "N -1.93 -0.48 -4.09", "N -0.27 2.00 -4.09", "Ti 2.60 -1.73 -4.12", "Ti -1.49 -2.52 -4.14", "N 1.81 2.44 -2.02", "N -2.38 1.62 -2.04", "N 3.46 -5.89 -2.05", "N 5.13 -3.38 -2.04", "N -4.04 -0.90 -2.03", "N -0.70 -6.66 -2.03", "N 4.31 0.77 -2.01"]}, "run_times": ["the ground state of a slab in VASP, in PBEsol and then RPBE and then r²SCAN (110 atoms): 7,835 s on 16 vCPUs (Intel Xeon).", "the ground state of a slab in VASP, in r²SCAN and then RPBE and then PBEsol (110 atoms): 4,074 s on 16 vCPUs (AMD EPYC).", "a core hole of a slab in VASP, in PBEsol and then RPBE and then r²SCAN, 5 runs (110 atoms): 6,415 to 9,130 s each on 16 vCPUs (AMD EPYC, Intel Xeon).", "a core hole of a slab in VASP, in r²SCAN and then RPBE and then PBEsol, 5 runs (110 atoms): 7,484 to 13,961 s each on 16 vCPUs (AMD EPYC, Intel Xeon)."]}